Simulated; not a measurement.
{"formula": "Ca8CuAu2", "space_group": "Cm", "property": "plasma frequency and Fermi velocity", "method": {"name": "r²SCAN", "program": "The DFT code and BoltzTraP2 26.3.1", "known_error": "In our tests on 28 metals, its plasma frequencies missed the measured ones by 13% in the median and were mostly too high, most of all in the magnets Fe and FeSn, at 1.7 and 2.6 times the measured."}, "notes": ["BoltzTraP2 interpolated the bands from 1294 irreducible k-points. The sums over the Fermi surface are at 300 K, without spin–orbit coupling. The plasma frequency is Drude's, unscreened. All electrons are taken to have one mean free path λ, which isn't calculated. Correlations that make electrons heavier are left out."], "structure": {"cell": {"a": 9.034, "b": 13.147, "c": 6.294, "beta": 107.42}, "sites": [["Ca", "2a", 0, 0, 0], ["Ca", "2a", 0.2778, 0, 0.6196], ["Ca", "4b", 0.1347, 0.2834, 0.8021], ["Ca", "4b", 0.3415, 0.369, 0.396], ["Ca", "4b", 0.4334, 0.1324, 0.1962], ["Cu", "2a", 0.6402, 0, 0.9998], ["Au", "4b", 0.142, 0.1854, 0.3159]], "relaxed_in": "r²SCAN", "starting_structure": "a calculated one from the Alexandria database"}, "values": {"plasma_frequency_eV": 2.47, "rms_fermi_velocity_1e5_m_per_s": 3.06, "resistivity_times_mean_free_path_1e-16_ohm_m2": 26.9, "lowest_plasma_frequency_eV": 2.33, "highest_plasma_frequency_eV": 2.63, "resistivity_times_mean_free_path_along_best_axis_1e-16_ohm_m2": 24.4, "resistivity_times_mean_free_path_along_worst_axis_1e-16_ohm_m2": 28.5}, "ground_state": {"method": "r²SCAN", "program": "dft", "energy_above_hull_meV_per_atom": 89, "magnetic_order": "none"}, "notes_on_the_results": {"notes": ["The plasma frequency is 2.63 eV at 10° from a, 2.45 along b and 2.33 at 10° from the normal to the ab plane, with a root mean square of 2.47. On their own k-mesh, these sums have 0.81 states per eV and atom at the Fermi level.", "The resistivity times λ is 24.4 × 10⁻¹⁶ Ω m² at 11° from a, 28.1 along b and 28.5 at 11° from the normal to the ab plane, with a harmonic mean of 26.9."]}, "run_times": {"this_property": ["r²SCAN single point with band energies, 7 runs (11 atoms, 135 k-points): from 17 s (bands at 63 k-points) to 85 s (bands at 492 k-points) on 16 vCPUs, summing to 6.3 min.", "BoltzTraP2, band interpolation and Boltzmann transport, 4 runs (11 atoms): from 2 s (7 bands, 63 irreducible k-points) to 8 s (7 bands, 1,294 irreducible k-points) on 4 vCPUs (Intel Xeon), summing to 16 s.", "Together these used 1.7 vCPU-hours."]}}